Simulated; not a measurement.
{"formula": "Cs3LaBi2Se6", "space_group": "C2/m", "property": "relaxed structure and formation energy", "method": {"name": "r²SCAN+rVV10", "program": "dft"}, "notes": ["A learned potential took the relaxation's first steps, and DFT finished it. No distortion of lower symmetry was looked for, except any that an order of spins or orbitals brings, so the crystal may be unstable against one.", "The values with spin–orbit coupling rest on a further run, with no atom moved. All the others leave it out. In our tests on four compounds of Pb, formation energies lay 0.12 eV per atom below measured enthalpies on average without the coupling, and 0.03 below with it.", "The hull is built from a list of measured and predicted phases of these elements, in the same method. Most of those were relaxed by a learned potential and then loosely by DFT, which in a few left the potential's cell as it was.", "Without spin–orbit coupling, which lowers free atoms of Tl, Pb, Bi and Po, the cohesive energy is too high.", "A label such as Cs1 counts that element's sites, in the structure's order.", "The formation energy is relative to bcc Cs, double hcp La, rhombohedral Bi and trigonal Se.", "Our list of phases has no other structure of this formula, so none was compared.", "Without spin–orbit coupling, the gap in r²SCAN+rVV10 of a compound of Pb, Bi or Po can be far wider than the real one, as it is in PbTe and Bi₂Te₃.", "With spin–orbit coupling a gap in r²SCAN+rVV10 is usually too narrow, so it needn't be nearer the real one than the gap without."], "structure": {"cell": {"a": 7.548, "b": 13.078, "c": 8.703, "beta": 106.82}, "sites": [["Cs", "2a", 0, 0, 0], ["Cs", "4g", 0, 0.3338, 0], ["La", "2d", 0, 0.5, 0.5], ["Bi", "4h", 0, 0.1666, 0.5], ["Se", "4i", 0.2255, 0, 0.6937], ["Se", "8j", 0.234, 0.3305, 0.694]], "relaxed_in": "r²SCAN+rVV10", "before_relaxation": {"source": "a calculated one from the Alexandria database", "space_group": "C2/m", "cell": {"a": 7.668, "b": 13.28, "c": 8.765, "beta": 106.95}, "sites": [["Cs", "2a", 0, 0, 0], ["Cs", "4g", 0, 0.3331, 0], ["La", "2d", 0, 0.5, 0.5], ["Bi", "4h", 0, 0.1665, 0.5], ["Se", "4i", 0.2261, 0, 0.6916], ["Se", "8j", 0.2328, 0.3312, 0.6918]]}}, "values": {"formation_energy_eV_per_atom": -1.314, "energy_above_hull_meV_per_atom": 0, "cohesive_energy_eV_per_atom": 3.64, "band_gap_eV": 2.3, "gap_is_direct": false, "least_direct_gap_eV": 2.31, "density_g_per_cm3": 5.77, "volume_Å3_per_atom": 34.26, "magnetic_order": "none", "formation_energy_with_spin_orbit_eV_per_atom": -1.263, "band_gap_with_spin_orbit_eV": 1.74, "least_direct_gap_with_spin_orbit_eV": 1.76, "dimensions_of_bonding": 3, "is_polar": false, "nearest_neighbours_Å": {"Bi–Se": 2.97, "La–Se": 3.03, "Cs–Se": 3.55}, "neighbours": {"Cs1": "6 Se (2 at 3.55 and 4 at 3.60 Å)", "Cs2": "6 Se (2 at 3.56 and 4 at 3.60 Å)", "La": "6 Se at 3.03 Å [LaSe₆ octahedron, angles 86 to 94°]", "Bi": "6 Se at 2.97 Å [BiSe₆ octahedron, angles 86 to 93°]", "Se1": "2 Bi at 2.97 Å, 1 La at 3.03 Å and 3 Cs (1 at 3.55 and 2 at 3.60 Å)", "Se2": "2 Bi at 2.97 Å, 1 La at 3.03 Å and 3 Cs (1 at 3.56 and 2 at 3.60 Å)"}, "lowest_mixture_of_other_formulas": [{"formula": "CsBiSe2", "space_group": "R-3m", "share_of_atoms": 0.667, "formation_energy_eV_per_atom": -0.924, "structure_is_by_analogy": true}, {"formula": "CsLaSe2", "space_group": "R-3m", "share_of_atoms": 0.333, "formation_energy_eV_per_atom": -2.095, "structure_is_by_analogy": true}], "energy_above_that_mixture_meV_per_atom": 0}, "notes_on_the_results": {"notes": ["Through its 6 Se, La shares edges with 6 Bi. Through its 6 Se, Bi shares edges with 3 La and 3 Bi. That count leaves out Cs.", "No moments survive from a start with parallel spins.", "The band gap is indirect, from a point near k = (0.11, 0, −0.3) to the zone-boundary point k = (0, 0, 0.5). At their nearest, the two edges' k-points lie 0.20 Å⁻¹ apart. The least direct gap lies at the zone-boundary point k = (0, 0, 0.5). Here k is in the reciprocal axes of the conventional cell."], "on_the_method": {"known_error": "On compounds with a large volume per atom in our tests, it missed measured formation enthalpies by 0.06 eV per atom and volumes by 1.7% on average. Its competing phases and elements may have used any of our builds. Put on one zero, their energies agreed within 0.13 meV per atom in nine of ten, but about one magnetic run in fifty ended in another state."}}, "run_times": {"relaxation_and_ground_state": ["The learned potential PET-MAD, first guess at the structure, which DFT may not use (12 atoms): 12 s on 4 vCPUs (AMD EPYC).", "r²SCAN+rVV10 single point, 2 runs (12 atoms): 16 s (18 k-points) and 35 s (3×3×3 k-mesh, spin-polarised) on 4 vCPUs (Intel Xeon).", "r²SCAN+rVV10 single point (12 atoms, 100 k-points): 6 s on 16 vCPUs (AMD EPYC).", "r²SCAN+rVV10 relaxation (12 atoms, 3×3×3 k-mesh, 4 steps): 6 s on 16 vCPUs (AMD EPYC).", "r²SCAN+rVV10 single point with band energies, 2 runs (12 atoms, 3×3×3 k-mesh): 7 s (bands at 76 k-points) and 8 s (bands at 32 k-points) on 16 vCPUs (AMD EPYC).", "r²SCAN+rVV10 single point with band energies (12 atoms, 3×3×3 k-mesh, bands at 10 k-points): 24 s on 4 vCPUs (Intel Xeon).", "r²SCAN+rVV10+SOC single point with band energies, 2 runs (12 atoms, 18 k-points): 12 s (bands at 11 k-points) and 12 s (with a search for the band edges over many further k-points) on 16 vCPUs (AMD EPYC).", "Together these used 19 vCPU-minutes."]}}